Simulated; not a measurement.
{"formula": "Sr2SeS", "space_group": "R-3m", "property": "spin–orbit splittings at the band edges", "method": {"name": "r²SCAN with spin–orbit coupling", "program": "dft", "known_error": "In our tests on 11 semiconductors with no atom heavier than tellurium, r²SCAN's split-off energies were typically 5% under the measured ones (in Carrier and Wei, arXiv:cond-mat/0403409), while its gaps are usually too narrow, and its spin splittings have had only one test against measurement (Sakano et al., arXiv:1205.3005)."}, "notes": ["The bands, and so the gap, were made self-consistent with spin–orbit coupling, with no atom moved.", "The crystal has an inversion, which with time reversal keeps every level twofold, so no band's spins are split.", "Coordinates of k are in the reciprocal axes of the conventional cell.", "The remaining notes are on the crystal's structure and ground state.", "The gap in r²SCAN+rVV10 is typically 20 to 30% too narrow, by our tests."], "structure": {"cell": {"a": 4.332, "c": 21.243}, "sites": [["Sr", "6c", 0, 0, 0.2473], ["Se", "3a", 0, 0, 0], ["S", "3b", 0, 0, 0.5]], "relaxed_in": "r²SCAN+rVV10", "starting_structure": "a calculated one from the Materials Project"}, "values": {"r²SCAN_gap_without_the_coupling_eV": 2.69, "r²SCAN_gap_with_the_coupling_eV": 2.59, "valence_top_at": "Γ", "conduction_bottom_at": "zone-boundary point k = (0, 0.5, 1)", "valence_split_off_energy_eV": 0.28, "valence_spin_splitting_meV": 0, "valence_spin_splitting_coefficient_α_eV_Å": 0, "conduction_spin_splitting_meV": 0, "conduction_spin_splitting_coefficient_α_eV_Å": 0}, "ground_state": {"method": "r²SCAN+rVV10", "program": "dft", "energy_above_hull_meV_per_atom": 6, "magnetic_order": "none"}, "notes_on_the_results": {"notes": ["Without the coupling, the valence edge at Γ has three levels within 80 meV. With it, the second pair of levels there lies 63 meV lower than the first, and the third 324 meV lower. That fits one threefold level which the crystal field has split, with a split-off energy of 285 meV, though the levels' orbitals weren't examined.", "Without the coupling, the conduction edge isn't a threefold level that lies clear of the other bands, so it gets no split-off energy."]}, "run_times": {"this_property": ["r²SCAN single point, 2 runs (4 atoms): 5 s (108 k-points) and 9 s (392 k-points) on 4 vCPUs (AMD EPYC).", "r²SCAN single point with band energies, 2 runs (4 atoms, 108 k-points): 5 s (bands at 8 k-points) and 9 s (bands at 68 k-points) on 4 vCPUs (AMD EPYC).", "r²SCAN+SOC single point with band energies (4 atoms, 108 k-points, with a search for the band edges over many further k-points): 7 s on 16 vCPUs (AMD EPYC).", "Together these used 3.7 vCPU-minutes."]}}